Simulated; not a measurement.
{"formula": "LiTlInF6", "space_group": "P312", "property": "refractive index and optical absorption", "method": {"name": "r²SCAN by independent particles, moved to HSE06's gap, without excitons, local fields, phonons or spin–orbit coupling", "program": "dft", "known_error": "We have no test on magnets, and in our tests on 54 other crystals with direct gaps over 1.2 eV, it missed the refractive index measured below the gap by 3% on average."}, "notes": ["Spin–orbit coupling, which is left out, may change the gap and this spectrum.", "The onsets share the error of HSE06's gap. We have no test on such magnets, and in our tests on 44 magnetic insulators of 3d metals HSE06 missed the measured gap by 0.7 eV on average.", "The remaining notes are on the crystal's structure and ground state.", "r²SCAN can choose the wrong magnetic order, or give one to a crystal that really has none."], "caution": "Some of these results are doubtful; see the notes after them.", "values": {"refractive_index_at_long_wavelengths": 1.93, "electronic_permittivity": 3.72, "refractive_index_at_589_nm": 1.13, "refractive_index_at_589_nm_by_polarisation": {"across c": 1.14, "along c": 1.12}, "birefringence_at_long_wavelengths": 0.26, "birefringence_at_589_nm": 0.659, "abbe_number": null, "onset_of_direct_absorption_at_1_per_μm_eV": 1.5, "onset_above_band_gap_eV": 0.54, "onset_of_direct_absorption_at_10_per_μm_eV": 1.5, "direct_absorption_at_589_nm_per_μm": 0.15, "efficiency_of_an_ideal_solar_cell_0.5_μm_thick_by_direct_absorption_percent": 8.9}, "structure": {"cell": {"a": 5.379, "c": 5.093}, "sites": [["Li", "1a", 0, 0, 0], ["Tl", "1d", "1/3", "2/3", 0.5], ["In", "1e", "2/3", "1/3", 0], ["F", "6l", 0.3269, 0.0234, 0.2203]], "relaxed_in": "r²SCAN", "starting_structure": "a calculated one from the Alexandria database"}, "ground_state": {"method": "r²SCAN", "program": "dft", "energy_above_hull_meV_per_atom": 104, "magnetic_order": "antiferromagnetic"}, "notes_on_the_results": {"notes": ["Every transition is moved up by 0.86 eV, which makes the least direct gap 1.50 eV, as in HSE06. The band gap in HSE06 is 0.97 eV, and without phonons nothing is absorbed between the two.", "The transition across r²SCAN's least direct gap is weak: its Kane energy 2|p|²/m is 0.35 eV, as a mean over polarisations (0.28 across c and 0.49 along c). No transition at that point up to 3.0 eV higher has a mean Kane energy of 1 eV. But absorption is strong just above that gap, so the transition across the least direct gap doesn't describe the edge.", "Up to 9 eV, the mean ε₂, smoothed by 0.1 eV, has a peak of 2.7 at 5.3 eV.", "Light of 589 nm lies above the direct gap, so the index there is the real part of a complex one, which we haven't tested and which can change fast with the wavelength. The mean index rises by 1.0371 from 656 to 486 nm, for an Abbe number of 0.1, which doesn't count, since the crystal absorbs at or near those wavelengths.", "Sunlight (AM1.5G) offers 50.1 mA/cm² above the band gap of 0.97 eV, of which a film 500 nm thick on a mirror, with no reflection at its front, absorbs 15.0 by direct transitions. With only the radiative loss of a perfect absorber with that gap, a film's efficiency would be 8.9%. With so indirect a gap a real film also absorbs with a phonon's help, as silicon does, and could be far more efficient. That is as uncertain as the absorption near the edge.", "The shift exceeds the gap that it corrects, so the strength of the absorption near the edge is uncertain. Where that absorption is strong, the index is uncertain too, even at long wavelengths. In a magnet one shift for all transitions is crude, and those within an ion's own shell, which colour many such crystals, are missing. With Tl, spin–orbit coupling could lower the edge by anything from almost nothing to about 1.2 eV, and no value from this spectrum is corrected for that. If p, d or f levels of Tl form a band edge, spin–orbit coupling mixes them, which can brighten a weak or forbidden transition, though not one that parity forbids.", "The order of its spins splits polarisations that the given structure makes alike, so the spread of the onsets is unsure, and the birefringence may owe something to that order.", "The remaining notes are on the crystal's structure and ground state.", "In r²SCAN, a gap as narrow as this crystal's is often half the real one, or less.", "By the formula's charges, its Tl has a partly filled s shell, so in the real crystal those ions may split into two valences, and have no moments. In our tests the lowest forms of BaBiO₃, SrBiO₃ and BiO₂ had two Bi sites and no moments."]}, "run_times": {"this_property": ["HSE06 single point with band energies (18 atoms, 30 k-points, bands at 6 k-points, spin-polarised): 4.7 min on 16 vCPUs (Intel Xeon).", "r²SCAN single point with independent-particle optics (18 atoms, 500 k-points, 126 bands, k·p interpolation between the k-points, spin-polarised): 2.1 min on 16 vCPUs (Intel Xeon).", "r²SCAN single point with independent-particle optics (18 atoms, 500 k-points, 1 k-point for the optics, 24 empty bands, spin-polarised): 70 s on 16 vCPUs (Intel Xeon).", "Together these used 2.1 vCPU-hours."]}}